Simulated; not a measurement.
{"formula": "MnGeP2", "space_group": "I-42d", "property": "relaxed structure and ground state", "method": {"name": "r²SCANh", "program": "dft", "in_general": "The crystal is relaxed with density functional theory in a plane-wave PAW code, using r²SCANh, a hybrid of r²SCAN with a tenth of exact exchange, with spin. DFT starts from a learned potential's guess (PET-MAD or PET-OMat) where that lies near the starting structure, and from the starting structure too where the guess goes far. A few collinear magnetic orders are tried wherever a moment survives, and the relaxation keeps the starting symmetry unless such an order lowers it. All this is at 0 K, for perfectly ordered crystals, without zero-point energy, spin–orbit coupling, a Hubbard U or long-range dispersion forces. Here r²SCAN relaxes each crystal first and searches its magnetic orders. r²SCANh then relaxes it again on a coarser k-mesh, and its energy is corrected to the usual mesh by the change that r²SCAN shows between the two. That leaves an error of about 2 meV per atom in an insulator, and up to 20 in a metal. Where both functionals give a crystal no moments and a gap of over 0.15 eV, and r²SCAN shows that the coarser mesh displaces its structure, that is corrected in the same way."}, "values": {"volume_Å3_per_atom": 20.85, "density_g_per_cm3": 3.77, "formation_energy_eV_per_atom": -0.31, "band_gap_eV": 1.88, "least_direct_gap_eV": 2.26, "magnetic_order": "antiferromagnetic", "net_spin_moment_μB_per_formula_unit": 0.0, "largest_atomic_spin_moment_μB": 4.12}, "structure": {"cell": {"a": 5.613, "c": 10.589}, "sites": [["Mn", "4a", 0, 0, 0], ["Ge", "4b", 0, 0, 0.5], ["P", "8d", 0.2686, 0.25, 0.125]], "relaxed_in": "r²SCANh", "starting_structure": "a calculated one from the Alexandria database", "before_relaxation": {"space_group": "I-42d", "cell": {"a": 5.5, "c": 10.689}, "sites": [["Mn", "4a", 0, 0, 0], ["Ge", "4b", 0, 0, 0.5], ["P", "8d", 0.2387, 0.25, 0.125]]}}, "notes_on_the_results": {"notes": ["Relaxed MnGeP₂: space group I-42d, 8 atoms in the primitive cell, 20.85 Å³ per atom, 3.77 g/cm³", "Neighbours: Mn has 4 P at 2.45 Å [MnP₄ tetrahedron, angles 107 to 115°]. Ge has 4 P at 2.33 Å [GeP₄ tetrahedron]. P has 2 Ge at 2.33 Å and 2 Mn at 2.45 Å. The shortest Mn–Mn distance is 3.86 Å, Mn–Ge 3.86 Å and Ge–Ge 3.86 Å.", "Formation energy: −0.310 eV per atom, from antiferromagnetic δ-Mn (space group Im-3m, not its usual form), Ge (space group Fd-3m) and black P (space group Cmce; measured enthalpies usually start from red P or else from white P, which lies higher).", "Magnetism: antiferromagnetic, with no net moment. Spins are opposed in all of the Mn–Mn pairs at 3.86 Å. The spins form alternating (001) layers, 2.6 Å apart. The moments within atomic spheres, whose radii are about 0.4 of each atom's shortest bond and so grow with it, are Mn ±4.12 μB. r²SCAN searched the magnetic orders from six collinear starts, and its best with opposed spins was then relaxed in r²SCANh, as were parallel spins. In r²SCANh it lies 138 meV per Mn below them. On r²SCANh's own k-mesh, which can miss the band edges, the parallel state's gap is 0.45 eV, against this one's 1.88. In r²SCAN itself, the best order with opposed spins lies 198 meV per Mn below parallel spins. The parallel state has little or no gap there.", "r²SCAN had relaxed the crystal to 20.58 Å³ per atom.", "Band gap (r²SCANh): 1.88 eV, indirect, from Γ to the zone-boundary point k = (0, 0, 1). The least direct gap is 2.26 eV, at a point near k = (0.19, 0.05, 1). On this structure r²SCAN's gap is 1.22 eV, and its least direct gap is 1.47 eV. Here k is in the reciprocal axes of the conventional cell."]}, "run_times": {"this_calculation": ["The learned potential PET-OMat, first guess at the structure, which DFT may not use (8 atoms): 13 s on 4 vCPUs (AMD EPYC).", "r²SCAN single point, 11 runs (8 atoms, spin-polarised): from 6 s (32 k-points) to 24 s (600 k-points) on 4 vCPUs (AMD EPYC), summing to 2.3 min.", "r²SCAN single point, 4 runs (16 atoms, spin-polarised, light settings): from 7 s to 25 s (both of those: 128 k-points) on 16 vCPUs, summing to 54 s.", "r²SCAN relaxation (8 atoms, 245 k-points, spin-polarised, 6 steps): 8 s on 16 vCPUs (AMD EPYC).", "r²SCAN relaxation (8 atoms, 75 k-points, spin-polarised, 5 steps): 11 s on 4 vCPUs (AMD EPYC).", "r²SCANh single point, 2 runs (8 atoms, 32 k-points, spin-polarised): 21 to 24 s each on 16 vCPUs.", "r²SCANh single point, 2 runs (8 atoms, 32 k-points, spin-polarised): 34 to 65 s each on 16 vCPUs.", "r²SCANh relaxation, 2 runs (8 atoms, 32 k-points, spin-polarised, 5 steps): 30 to 53 s each on 16 vCPUs (AMD EPYC).", "r²SCAN single point with band energies, 2 runs (8 atoms, 245 k-points, spin-polarised): 9 s (bands at 46 k-points) and 18 s (bands at 84 k-points) on 16 vCPUs.", "r²SCAN single point with band energies (8 atoms, 245 k-points, bands at 17 k-points, spin-polarised): 15 s on 4 vCPUs (AMD EPYC).", "r²SCANh single point with band energies (8 atoms, 75 k-points, bands at 4 k-points, spin-polarised): 58 s on 16 vCPUs (Intel Xeon).", "Together these used 1.9 vCPU-hours."]}}